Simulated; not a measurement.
{"formula": "Hf3P2", "space_group": "Pnma", "property": "relaxed structure and formation energy", "method": {"name": "r²SCAN", "program": "dft", "known_error": "On compounds other than oxides and halides in our tests, it missed measured formation enthalpies by 0.06 eV per atom and volumes by 1.6% on average. Its competing phases and elements may have used any of our builds. Put on one zero, their energies agreed within 0.13 meV per atom in nine of ten, but about one magnetic run in fifty ended in another state."}, "notes": ["A learned potential took the relaxation's first steps, and DFT finished it. No distortion of lower symmetry was looked for, except any that an order of spins or orbitals brings, so the crystal may be unstable against one.", "The values with spin–orbit coupling rest on a further run, with no atom moved. All the others leave it out.", "The hull is built from a list of measured and predicted phases of these elements, in the same method. Most of those were relaxed by a learned potential and then loosely by DFT, which in a few left the potential's cell as it was.", "In our tests the cohesive energies of 22 transition metals missed by 0.4 eV per atom on average, and a compound carries its elements' errors in proportion.", "The states at the Fermi level are averaged over about 0.1 eV.", "A label such as Hf1 counts that element's sites, in the structure's order.", "The formation energy is relative to hcp Hf and black P (measured enthalpies usually start from red P or else from white P, which lies higher).", "Our list of phases has no other structure of this formula, so none was compared."], "structure": {"cell": {"a": 10.174, "b": 3.583, "c": 9.823}, "sites": [["Hf", "4c", 0.0454, 0.25, 0.1269], ["Hf", "4c", 0.216, 0.25, 0.7983], ["Hf", "4c", 0.3745, 0.25, 0.0659], ["P", "4c", 0.307, 0.25, 0.5015], ["P", "4c", 0.4724, 0.25, 0.8222]], "relaxed_in": "r²SCAN", "before_relaxation": {"source": "a measured one from the Crystallography Open Database", "space_group": "Pnma", "cell": {"a": 10.128, "b": 3.571, "c": 9.868}, "sites": [["Hf", "4c", 0.0469, 0.25, 0.126], ["Hf", "4c", 0.2158, 0.25, 0.7966], ["Hf", "4c", 0.3764, 0.25, 0.0643], ["P", "4c", 0.3066, 0.25, 0.4991], ["P", "4c", 0.4729, 0.25, 0.8203]]}}, "values": {"formation_energy_eV_per_atom": -1.261, "energy_above_hull_meV_per_atom": 0, "cohesive_energy_eV_per_atom": 6.43, "band_gap_eV": 0.0, "states_at_fermi_level_per_eV_per_atom": 0.41, "unenhanced_sommerfeld_coefficient_mJ_per_K2_per_mol_of_atoms": 0.98, "density_g_per_cm3": 11.08, "volume_Å3_per_atom": 17.9, "magnetic_order": "none", "formation_energy_with_spin_orbit_eV_per_atom": -1.264, "band_gap_with_spin_orbit_eV": 0.0, "states_at_fermi_level_with_spin_orbit_per_eV_per_atom": 0.42, "dimensions_of_bonding": 3, "is_polar": false, "nearest_neighbours_Å": {"Hf–P": 2.59}, "neighbours": {"Hf1": "5 P (2 at 2.63, 2 at 2.64 and 1 at 2.73 Å) and 11 Hf at 3.21 to 3.66 Å", "Hf2": "5 P at 2.62 to 3.06 Å and 10 Hf at 3.04 to 3.66 Å", "Hf3": "5 P (1 at 2.59, 2 at 2.62 and 2 at 2.65 Å) and 9 Hf at 3.04 to 3.58 Å", "P1": "8 Hf at 2.64 to 3.06 Å", "P2": "7 Hf at 2.59 to 2.75 Å"}, "lowest_mixture_of_other_formulas": [{"formula": "Hf7P4", "space_group": "C2/m", "share_of_atoms": 0.733, "formation_energy_eV_per_atom": -1.162, "structure_is_from": "the Materials Project"}, {"formula": "HfP", "space_group": "P6_3/mmc", "share_of_atoms": 0.267, "formation_energy_eV_per_atom": -1.437, "structure_is_from": "the Materials Project"}], "energy_above_that_mixture_meV_per_atom": -26}, "measured": ["Measured at an unlisted temperature: a = 10.128 Å, b = 3.571 Å and c = 9.868 Å (Kleinke and Franzen, Acta Crystallographica C, 1996; COD 2005341). The relaxed volume is 0.3% larger. In the measured cell, the relaxed fractional coordinates put every atom within 0.03 Å of its measured place.", "Measured: density 11.1 g/cm³ (X-ray).", "Measured: volume 17.84 Å³/atom (293 K, diffraction)."], "notes_on_the_results": {"notes": ["Through its 5 P, Hf1 shares edges with 11 Hf, and corners with 11 Hf (Hf–P–Hf 130 to 148°). Through its 5 P, Hf2 shares a face with 1 Hf, edges with 7 Hf, and corners with 16 Hf (Hf–P–Hf 83 to 149°). Through its 5 P, Hf3 shares a face with 1 Hf, edges with 8 Hf, and corners with 13 Hf (Hf–P–Hf 124 to 144°).", "The relaxed crystal is itself among the listed phases, one from the Materials Project, and the Materials Project or the COD lists a sample in its space group.", "No lower state came from starting with parallel or opposed spins."]}, "run_times": {"relaxation_and_ground_state": ["r²SCAN single point, 2 runs (20 atoms): 27 s (90 k-points, light settings) and 53 s (32 k-points, spin-polarised) on 4 vCPUs (AMD EPYC).", "r²SCAN single point, 10 runs (20 atoms): from 13 s to 25 s (both of those: 90 k-points, spin-polarised, light settings) on 16 vCPUs (AMD EPYC), summing to 3.2 min.", "r²SCAN relaxation (20 atoms, 108 k-points, 5 steps): 19 s on 16 vCPUs (AMD EPYC).", "r²SCAN single point with band energies (20 atoms, 126 k-points, bands at 147 k-points): 46 s on 16 vCPUs (AMD EPYC).", "r²SCAN single point with density of states (20 atoms, 48 k-points, 384-point k-mesh for the density of states): 20 s on 16 vCPUs (AMD EPYC).", "r²SCAN+SOC single point with density of states (20 atoms, 48 k-points, 384-point k-mesh for the density of states): 1.7 min on 16 vCPUs (AMD EPYC).", "Together these used 1.8 vCPU-hours."]}}